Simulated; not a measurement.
{"formula": "RbCuInCl6", "space_group": "C2", "property": "band gap", "method": {"name": "HSE06, without phonons or spin–orbit coupling", "program": "dft", "known_error": "In our tests on 44 magnetic insulators of 3d metals, HSE06 missed the measured gap, mostly an edge of absorption, by 0.7 eV on average, and was usually too wide."}, "notes": ["The least direct gap is taken within one spin.", "HSE06's band edges were sought on its k-mesh, at points where the ground state's bands lie at or near their edges, and where its own levels pointed to a narrower gap. So a place that symmetry doesn't fix is usually taken from those bands, and is only rough.", "Excitations within a partly filled d shell can absorb light far below this gap.", "HSE06 with spin–orbit coupling isn't set up here for magnets.", "Spin–orbit coupling, which is left out, may change this gap.", "Coordinates of k are in the reciprocal axes of the conventional cell.", "The remaining notes are on the crystal's structure and ground state.", "r²SCAN+rVV10 can choose the wrong magnetic order, or give one to a crystal that really has none."], "caution": "The crystal's structure or ground state is in some doubt; see the notes after the results.", "structure": {"cell": {"a": 6.741, "b": 10.624, "c": 7.212, "beta": 95.1}, "sites": [["Rb", "2a", 0, 0, 0], ["Cu", "2b", 0, 0.6942, 0.5], ["In", "2b", 0, 0.3488, 0.5], ["Cl", "4c", 0.1256, 0.5388, 0.697], ["Cl", "4c", 0.1812, 0.2114, 0.7292], ["Cl", "4c", 0.182, 0.844, 0.6726]], "relaxed_in": "r²SCAN+rVV10", "starting_structure": "a calculated one from the Alexandria database"}, "values": {"band_gap_eV": 2.93, "gap_type": "between opposite spins", "valence_top_at": "Γ", "conduction_bottom_at": "zone-boundary point k = (0, 1, 0.5)", "least_direct_gap_eV": 3.14, "least_direct_gap_at": "near k = (0, 0.67, 0.5)", "band_gap_with_spin_orbit_eV": null, "sizes_of_the_largest_moments_within_atomic_spheres_μB": {"Cu": 0.68}}, "ground_state": {"method": "r²SCAN+rVV10", "program": "dft", "energy_above_hull_meV_per_atom": 36, "band_gap_eV": 1.15, "magnetic_order": "ferromagnetic", "kind_of_order_is_decided_in_this_method": false}, "notes_on_the_results": {"notes": ["The valence top is in the majority spin, and the conduction bottom in the other.", "The remaining notes are on the crystal's structure and ground state.", "The magnetic order is undecided, since the lowest states are too close to rank with confidence.", "The gap depends on the order: in r²SCAN+rVV10 and on the same k-points, another state, with opposed spins and no net moment, has a gap that is 0.06 eV wider."]}, "run_times": {"this_property": ["HSE06 single point with band energies (9 atoms, 30 k-points, bands at 4 k-points, spin-polarised): 26 s on 16 vCPUs (AMD EPYC)."]}}